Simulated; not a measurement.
{"formula": "CsAuThSe3", "space_group": "Cmcm", "property": "orbital make-up of the electronic states", "method": {"name": "r²SCAN+rVV10, with Löwdin's projections of the states", "program": "our DFT code", "known_error": "In our tests on 61 crystals, our DFT code and VASP agreed within 0.05 eV on a centre and 1 point on a share nine times in ten, but another choice of orbitals often changes a share by 10 to 60% of itself, and typically moves a centre by 0.1 eV, or by 0.3 for an early metal's d and 0.7 for a metal's p."}, "notes": ["Our DFT code projects the states on free atoms' orbitals, made orthogonal by Löwdin's method, and our own script averages over energy, so counts and shares are approximate.", "A shell's centre is the mean energy of the middle 80% of its filled states, over all its element's atoms, and its marks are the means around their 10% and 90% points. Its count includes its share of the bonds, so a formally empty shell has one too.", "Energies are from the valence-band top, and states are counted down to −12 eV, or −17 for Cs 5p, Th 6d and Se 4p. A shell may have gaps between its marks, so its centre is a mean and needn't be a level. Weight in a distant band can pull a mark far out, and the centre too.", "The shares of the highest filled and the lowest empty state are means over any states that are degenerate with them. Those within 0.3 eV can differ, since a flatter band nearby can outweigh that state.", "In reality the 5f states of Th are much changed by spin–orbit coupling and by correlation, which are left out, so their figures are only a rough guide.", "The rest of the states lies in shells that aren't named, such as most elements' outer s, or in no orbital, as between the atoms. At the lowest empty state it is so large that the named shells are a poor description. Most metals' empty p shells aren't projected on, so their neighbours' counts and shares take in part of that weight.", "The empty d shell of Cs isn't projected on, so the other atoms' shares take in part of that weight.", "The d shell of Th is wide enough to take in part of the neighbours' states, so its weight in the filled states can be too high.", "The f shell of Th is empty in the free atom, so its count is mixed in from other states, and its weight in the filled states depends much on the projection.", "r²SCAN puts the empty f levels of Th too low, so their share of the lowest empty states can be too high.", "The remaining notes are on the crystal's structure and ground state.", "The gap in r²SCAN+rVV10 is typically 20 to 30% too narrow, by our tests."], "structure": {"cell": {"a": 4.277, "b": 15.745, "c": 10.93}, "sites": [["Cs", "4c", 0, 0.2533, 0.25], ["Au", "4c", 0, 0.5403, 0.25], ["Th", "4a", 0, 0, 0], ["Se", "4c", 0, 0.9356, 0.25], ["Se", "8f", 0, 0.3759, 0.546]], "relaxed_in": "r²SCAN+rVV10", "starting_structure": "a calculated one from the Open Quantum Materials Database"}, "values": {"filled_shells": {"Cs 5p": {"electrons_per_atom": 6.0, "centre_eV": -8.19, "lower_mark_eV": -8.4, "upper_mark_eV": -7.9}, "Au 5d": {"electrons_per_atom": 9.6, "centre_eV": -3.52, "lower_mark_eV": -4.5, "upper_mark_eV": -1.0}, "Th 6d": {"electrons_per_atom": 2.4, "centre_eV": null, "lower_mark_eV": null, "upper_mark_eV": -1.2}, "Th 5f": {"electrons_per_atom": 0.7, "centre_eV": -1.24, "lower_mark_eV": -3.5, "upper_mark_eV": -0.4}, "Se 4p": {"electrons_per_atom": 4.6, "centre_eV": -2.24, "lower_mark_eV": -4.5, "upper_mark_eV": -0.6}}, "shares_within_0.3_eV_of_the_valence_band_top_percent": {"Se 4p": 61, "Au 5d": 25, "Th 5f": 9, "Th 6d": 3, "the rest": 3}, "shares_within_0.3_eV_of_the_conduction_band_bottom_percent": {"Th 6d": 62, "Se 4p": 10, "Th 5f": 10, "Au 5d": 1, "the rest": 16}, "shares_of_the_highest_filled_state_percent": {"Se 4p": 63, "Au 5d": 24, "Th 5f": 11, "the rest": 2}, "shares_of_the_lowest_empty_state_percent": {"Se 4p": 19, "Th 6d": 18, "Au 5d": 1, "the rest": 62}}, "ground_state": {"method": "r²SCAN+rVV10", "program": "our DFT code", "energy_above_hull_meV_per_atom": 0, "magnetic_order": "none"}, "notes_on_the_results": {"notes": ["Part of Th 6d lies far down, among the s bands, which pull its lower mark down to −11.4 eV, and can pull its centre too, which comes out at −3.51 eV, so neither is given as a value.", "The highest energy at which Cs 5p holds most of the states is −7.94 eV, and the next band begins 2.65 eV above that.", "These states are calculated without spin–orbit coupling, which would split Au 5d, Cs 5p, Se 4p, Th 5f and Th 6d."]}, "run_times": {"this_property": ["Our DFT code, r²SCAN+rVV10 single point with density of states (12 atoms, 108 k-points, 980-point k-mesh for the density of states): 84 s on 16 vCPUs (Intel Xeon)."]}}